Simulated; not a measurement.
{"formula": "FeCoPt", "space_group": "Imm2", "property": "magnetocrystalline anisotropy and orbital moments", "method": {"name": "r²SCAN with spin–orbit coupling, in the projected form, by second variation, summed by tetrahedra", "program": "dft", "known_error": "On 20 ferromagnetic metals in our tests, given their measured structures and orders, it had the measured easy direction for 16 and the anisotropy constant within a factor of two for 10, but another order can reverse its sign. r²SCAN has no unique form for spins that can tilt. On 60 random magnets with small cells, in the DFT code but with smearing, older PAW data and coarser k-meshes, the spin–orbit part in its multicollinear form, which we trust less, differed from the projected form's by a median of 21%, and had the other sign for 6. In the projected form, second variation came within 10% of self-consistent runs for 56 of the 58 of those that had both."}, "notes": ["The anisotropy field is 2K/M, the magnetic hardness is √(K/μ₀M²), and the bound on the energy product is for a coercivity as large as that field.", "With so heavy an element, second variation can be a third off a self-consistent result.", "The anisotropy is for 0 K, and includes the dipolar energy. We haven't tested the orbital moments against measurements.", "The remaining notes are on the crystal's structure and ground state.", "r²SCAN puts the magnetic metals Cr, Fe and Co too low in energy beside many of their compounds, so one that has been made can seem unstable, most of all where that element is among its competing phases.", "r²SCAN can give a metal moments that are too large, or that the real one lacks, and can choose the wrong order."], "caution": "The crystal's structure or ground state is in some doubt; see the notes after the results.", "structure": {"cell": {"a": 2.823, "b": 3.099, "c": 8.9}, "sites": [["Fe", "2a", 0, 0, 0], ["Co", "2a", 0, 0, 0.3591], ["Pt", "2a", 0, 0, 0.6767]], "relaxed_in": "r²SCAN", "starting_structure": "a calculated one from the Alexandria database"}, "values": {"anisotropy_constant_MJ_per_m3": 1.83, "anisotropy_energy_meV_per_magnetic_atom": 0.22, "easy_axis": "a", "hard_axis": "b", "direction_is_clear_of_the_k_point_error": true, "anisotropy_field_T": 2.9, "magnetic_hardness_parameter": 0.94, "bound_on_the_energy_product_kJ_per_m3": 515, "spin_magnetisation_T": 1.61, "orbital_moments_μB": {"spins along a": {"Fe": 0.046, "Co": 0.044, "Pt": 0.101}, "spins along c": {"Fe": 0.053, "Co": 0.061, "Pt": 0.09}}}, "ground_state": {"method": "r²SCAN", "program": "dft", "energy_above_hull_meV_per_atom": 65, "magnetic_order": "ferromagnetic"}, "notes_on_the_results": {"notes": ["Spin–orbit coupling is added to the collinear state by second variation. In r²SCAN the spin moments within atomic spheres are Fe 3.17, Co 2.01, Pt 0.38 μB. The magnetic atoms are taken to be those of Fe and Co.", "The easiest direction is a. Spins along c cost 0.222 meV per magnetic atom more, and along b, the hardest, 0.598. The barrier between the first two is K = 1.83 MJ/m³, to within about 0.15 from the k-points and how they are summed.", "In meV per magnetic atom, the energy along c less that along a is made of +0.203 from spin–orbit coupling in second variation with smearing, −0.011 from removing the smearing and +0.030 from the dipolar fields between the atoms (without a sample's shape). Half the change in each element's spin–orbit energy is Fe +0.077, Co −0.034, Pt +0.185. That splits what two elements cause together equally between them, and would add up to the first part if second order were exact.", "Orbital moments are means over a site's atoms, projected on orthogonalised (Löwdin) atomic orbitals, in second variation, and positive where parallel to the atom's spin.", "The dipolar part is summed over the spin density of the run without spin–orbit coupling. It leaves out each atom's field on itself, taking an atom to be all the points that lie nearest to it. With touching spheres as the atoms, it would be +0.028 meV per magnetic atom, in place of +0.030.", "In its projected form, r²SCAN sees the spin density only along the direction that is being tested, so a tilt of the spins away from that direction has no exchange field.", "The finest k-mesh has 30,375 points. The directions' energies are summed on it by tetrahedra, which have no smearing but converge more slowly with the k-mesh. The density, the spin and orbital moments and the elements' shares have a Gaussian smearing of 0.1 eV. The PAW data and the cutoff, of 627 eV, are the defaults of the DFT code.", "The remaining notes are on the crystal's structure and ground state.", "The crystal's relaxation moved far from the starting structure."]}, "run_times": {"this_property": ["r²SCAN single point (3 atoms, 1,125 k-points, spin-polarised): 54 s on 4 vCPUs (Intel Xeon).", "NumPy and SciPy, dipolar sum over the spin density: 2 s on 4 vCPUs (Intel Xeon).", "r²SCAN single point with force-theorem magnetic anisotropy, continued from the converged state, 2 runs (3 atoms, 1,125 k-points, spin-polarised): 6.6 min (9,000-point k-mesh for the non-self-consistent bands) and 16 min (30,375-point k-mesh for the non-self-consistent bands) on 4 vCPUs (Intel Xeon).", "Together these used 96 vCPU-minutes."]}}